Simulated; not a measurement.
{"formula": "Na2MgCl4", "space_group": "Pbam", "property": "large polarons", "method": {"name": "r²SCAN, by Fröhlich's model and Feynman's solution of it, from the band masses, the Born charges and the vibrations at Γ", "program": "dft", "known_error": "In our tests on six simple semiconductors and halides, the electrons' coupling lay within 20% of the value that follows from measurements in five (listed by Devreese, arXiv:cond-mat/0004497) and was half of it in CuCl (whose measured phonon we took from memory), and holes, edges of d or f bands and compounds of Pb, Bi or Po weren't tested."}, "notes": ["Masses are in electron masses, at the polar phonons' energy from each band edge, and α is the Fröhlich coupling. The model leaves out short-range forces, which can trap a carrier whatever its α.", "Here k is in the reciprocal vectors of the cell that is given.", "The remaining notes are on the crystal's structure and ground state.", "The gap of a halide in r²SCAN is typically 25 to 35% too narrow, by our tests."], "caution": "The crystal's structure or ground state is in some doubt; see the notes after the results.", "structure": {"cell": {"a": 6.88, "b": 11.881, "c": 3.799}, "sites": [["Na", "4g", 0.0838, 0.3193, 0], ["Mg", "2b", 0, 0, 0.5], ["Cl", "4g", 0.2373, 0.0443, 0], ["Cl", "4h", 0.1218, 0.8046, 0.5]], "relaxed_in": "r²SCAN", "starting_structure": "a calculated one from the Materials Project"}, "values": {"electron_frohlich_coupling": 3.23, "electron_polaron_binding_meV": 109, "electron_polaron_mass_m_e": 0.81, "hole_frohlich_coupling": 10.0, "hole_polaron_binding_meV": null, "hole_polaron_mass_m_e": null, "mean_longitudinal_polar_phonon_meV": 32}, "ground_state": {"method": "r²SCAN", "program": "dft", "energy_above_hull_meV_per_atom": 8, "magnetic_order": "none"}, "notes_on_the_results": {"notes": ["ε∞ is 2.57 and ε₀ is 6.90, and 1/ε∞ − 1/ε₀, as a mean over directions, is 0.244. The longitudinal polar modes that screen most lie between 17 and 44 meV.", "Electrons, at Γ: the conductivity mass is 0.40, and α uses ⟨√m⟩² = 0.40. Summed over the polar modes, α is 3.23, and with a mean phonon of 32 meV the length √(ħ/2mω) is 17.2 Å. The polaron is bound by 109 meV, and its mass is 0.81.", "Holes, at a point near k = (0.09, 0.12, 0): the conductivity mass is 2.8, and α uses ⟨√m⟩² = 3.9. Summed over the polar modes, α is 10.02, and with a mean phonon of 32 meV the length √(ħ/2mω) is 5.5 Å. The polaron is bound by 438 meV, and its mass is 350. The polaron's binding and mass count as no value, since so strongly coupled a carrier may well trap itself and hop, which a large polaron's model doesn't describe. Another valley at the zone-boundary point k = (0, 0, 0.5), 0.15 eV further from the gap, is left out.", "Each band within 0.12 eV of an edge is calculated out to 0.4 Å⁻¹ from it, and interpolated smoothly between the calculated directions. The conductivity mass is from the carriers' mean squared speed in those bands, by Boltzmann's weights. Their kT is set to two fifths of the phonons' energy, so that a parabolic band's current would be carried at that energy.", "For the coupling and the range of masses, a band is taken as a parabola in each direction, which understates α and the polaron's mass where it flattens further out. Where it doesn't reach the phonons' energy, the parabola is fitted where it comes nearest to that, and is rough. In the coupling, a split-off band counts by its Boltzmann factor at 300 K, or is left out if it's over 0.04 eV away and flat in some direction. A polaron's mass is the conductivity mass times the factor that Feynman's whole solution gives for the ellipsoid that best fits its band.", "The remaining notes are on the crystal's structure and ground state.", "Learned potentials relaxed some other structures of this formula and put them higher, and DFT didn't calculate them, so one may still be lower."]}, "run_times": {"this_property": ["r²SCAN DFPT Γ-point phonons, permittivity and Born charges with their ground state (14 atoms, 30 k-points, further k-points of its own for the field's response): 1.9 min on 4 vCPUs (Intel Xeon Platinum 8488C).", "r²SCAN single point with band energies, 2 runs (14 atoms, 30 k-points): 4 s (bands at 56 k-points) and 22 s (bands at 196 k-points) on 16 vCPUs.", "r²SCAN single point with band energies, 3 runs (14 atoms, 30 k-points): from 8 s (bands at 4 k-points) to 12 s (bands at 5 k-points) on 4 vCPUs (Intel Xeon), summing to 31 s.", "Together these used 16 vCPU-minutes."]}}